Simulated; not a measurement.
{"property": "capture of carriers at a defect's level", "host": "monoclinic HfO₂", "formula": "HfO2", "space_group": "P2_1/c", "defect": "S on a site of O next to an interstitial O", "symbol": "S_O–O_i", "level": "(+3/+2)", "lies_on": "site 2 of O's 2 kinds (3 Hf at a mean 2.08 Å in the crystal)", "series": ["Capture at the levels of S_O–O_i in monoclinic HfO₂", "Capture at the (+3/+2) level of S_O in monoclinic HfO₂, alone and with a neighbouring defect", "Capture at the (+3/+2) level of O_i in monoclinic HfO₂, alone and with a neighbouring defect"], "method": "Every value is calculated by DFT, and not measured, in our plane-wave PAW DFT code. Each is under its method's name: the screened hybrid HSE06; DD-r²SCAN, which is r²SCAN with a share of 1/ε∞ = 0.22 of unscreened exact exchange; the middle-range hybrid HISS; or plain r²SCAN, whose gap is too narrow. The cell has 144 sites, on r²SCAN's lattice, with one mean-value k-point and smooth cutoffs centred on 510 eV (HSE06 and HISS) and 540 eV (DD-r²SCAN and r²SCAN). Each charge's start came from a search of many sites, shapes and spins in r²SCAN and HSE06, on an earlier build. HSE06 relaxed those starts. To find two states that a downhill path joins, one charge's structure is then given the other charge and relaxed. Each method relaxed both states at those spins, and followed each along the line through the minima, with closed shells kept unpolarised. Lower electronic states were searched for at both minima's structures, and not at the other points. The points take a looser SCF tolerance than the default, which moved a test's energy by under 0.2 meV. Where the carrier leaves its orbital on the defect, the difference of the two curves is extended as a straight line. Levels have Kumagai and Oba's correction (Phys. Rev. B 89, 195205), and count from that method's own band edges. The ions beyond the cell are added, as a second vibration that a point charge displaces, to the relaxation energies, Huang–Rhys factors, light, barriers and cross-sections. Cross-sections follow Alkauskas, Yan and Van de Walle (Phys. Rev. B 90, 075202), on each method's anharmonic curves. All take HSE06's electron–phonon coupling with the bands within 26 meV of the edge, uncorrected for the cell's charge, and a point charge's Sommerfeld factor at HSE06's harmonic mean mass. That analysis is by our own code. There is no spin–orbit coupling, dispersion term, vibrational entropy or narrowing of the gap by vibrations.", "lab_check": {"result": "This kind missed most of the marks that were set before it was compared with measurements. Only its levels passed. The figures are HSE06's, mostly for Si, Ge and GaN, and no gate oxide or silicon nitride was checked.", "levels": "Passed in HSE06 and DD-r²SCAN, and missed in the other two. 55 of 57 were found, and missed by 0.13 eV on average (10% of the gap), and by up to 0.67. DD-r²SCAN's missed by 0.13, HISS's by 0.18 and r²SCAN's by 0.28. Differences within a host missed by 0.14 eV, which is 90% of their mean size, though those over 0.2 eV had the right sign in 93% of pairs. The only three in oxides (Ga₂O₃ and ZnO) were all about 0.4 eV too shallow (34 to 71% of their depth). HSE06's gaps of GaN and AlN are 8% too narrow, and the other hybrids' 5 to 16% too wide. Oxides' gaps may be further off.", "relaxation_energies": "Missed. 20 were too large by 0.17 eV on average (53% of the measured mean), as an offset and not a factor, and the other hybrids' were larger still. In GaN about 0.07 eV of that comes from how the measured ones are defined. Changes within a host were good to 28%, and those over 0.1 eV had the right sign in 96% of pairs. Ten phonon energies were 37% too low, largely as they leave out the ions beyond the cell.", "light": "Missed. All 16 energies were too low, by 0.45 eV on average (17%; DD-r²SCAN's missed by 12% and HISS's by 11%) and by up to 1.3 in ZnO, though changes over 0.2 eV within a host all had the right sign. Ten widths in GaN were within 11% on average, but their order was unreliable.", "cross_sections": "Missed badly. 30 of 44 got a value. The 16 that release under three times their relaxation energy were off by a median factor of 10, and by up to 10⁵. The other 14 were off by a median factor of about 6,000, and by up to 10¹⁰ or more, nearly all too low, as were all 7 at attractive centres.", "barriers": "Missed. The cross-sections' own had a value for only 11, which missed by 0.02 eV on average, or as much as their size. Of the 16 classical barriers on the curves, 8 were under 0.1 eV, and the rest were 0.12 to 2.3 eV. So a high barrier or a small cross-section here doesn't show that the real capture is slow."}, "known_error": "A random sample, of 69 levels of 25 defects, was repeated in HSE06 in a cell about twice as large, at one k-point. In gaps over 2 eV the levels moved by 0.3% of the gap on average, the relaxation energies by 1.5% of their mean and the barriers by 5% of theirs. In narrower gaps those were 1.3%, 7% and 27%, the last mostly in a few cases. Cross-sections typically moved under twofold, but at worst by over 10⁵ (in Ge). By the later, fuller set of those repeats, about one in nine distances between the minima, and one in seven Huang–Rhys factors, moved by 10% or more. Searching 26 crossings in all coordinates changed their barriers by about 20% of their mean, and lowered 5 by over 0.1 eV. In a small cell, VASP's HSE06 repeated 172 sums of the two relaxation energies to 0.3% of their mean in the wider gaps, and to 0.5% in the narrower. In one more it ended in another electronic state, and was 55% higher. A barrier that rests on an extended curve is rough. Searching 61 defects again, with three times the random moves, found a lower state at 7 of their 183 stable charges (4%).", "definitions": "Q is the mass-weighted distance along the straight line from the higher charge's minimum (x = 0) to the lower's (x = 1). A charge's relaxation energy is its energy at the other's structure above its own minimum. Its phonon energy is from the cell's curvature along Q about that minimum, and its Huang–Rhys factor counts the phonons in its relaxation. A barrier on the curves is the least classical energy at which the two states meet, with the carrier at its band's edge. Tunnelling or a crossing off the line can make a real activation energy far lower, and a repulsive centre's field adds to it. Marcus's is (released − λ)²/4λ, for the mean relaxation energy λ, where the two are within twofold. A capture is inverted if it releases more than the final charge's relaxation energy. Light's energies are vertical ones, between the level and that band's edge. They're given where they lie in the gap and both charges keep the carrier on the defect, and don't show that it glows. A width is at half height, for a Gaussian. It takes one vibration along the line for all those in the cell, and so is narrower than they would give wherever soft and stiff ones both take part. A cross-section is for direct capture by many phonons alone, into one final structure, and is the coefficient over √(3kT/m), with the density-of-states mass. It leaves out capture through excited or hydrogen-like states, other vibrations, Auger capture and light, so a real one can be far larger. The carrier is taken to be in its band, though many oxides trap holes by themselves. A host's atom between the sites, with an empty site beside it, has sometimes just swung aside by about 1 Å, with its bonds whole. A small v is a vacancy.", "notes_with_values_in_HSE06_unless_they_name_another_method": ["In this host HSE06 traps a hole with no defect, about 0.11 eV from its band's edge. So a defect binds one only by as much as its level is deeper than that.", "Some of these results are doubtful; see the notes after them."], "band_gap_eV": {"HSE06": 5.72, "DD-r²SCAN": 6.58, "HISS": 6.58, "r²SCAN": 4.59}, "level_above_valence_band_eV": {"HSE06": 0.83, "DD-r²SCAN": 1.27, "HISS": 1.28, "r²SCAN": 0.17}, "distance_between_the_minima_u½Å": {"HSE06": 3.24, "DD-r²SCAN": 3.39, "HISS": 3.67, "r²SCAN": 2.5}, "longest_move_of_an_atom_Å": {"HSE06": 0.34, "DD-r²SCAN": 0.36, "HISS": 0.4, "r²SCAN": 0.21}, "part_of_each_relaxation_energy_from_ions_beyond_the_cell_eV": 0.28, "states": [{"charge": 3, "net_spin_μB": 1, "structure_in_HSE06": "One S lies between the sites, with 3 O at 1.61 to 1.81 Å and 4 Hf at 2.47 to 3.15 Å.", "relaxation_is_a_rough_one_from_an_extended_curve_in": "r²SCAN", "relaxation_energy_eV": {"HSE06": 1.1, "DD-r²SCAN": 1.18, "HISS": 1.26, "r²SCAN": 0.91}, "phonon_energy_meV": {"HSE06": 31, "DD-r²SCAN": 31, "HISS": 33, "r²SCAN": 32}, "Huang_Rhys_factor": {"HSE06": 30.0, "DD-r²SCAN": 32.0, "HISS": 33.0, "r²SCAN": 23.0}}, {"charge": 2, "net_spin_μB": 0, "structure_in_HSE06": "One S lies between the sites, with 2 O at 1.64 to 1.67 Å and 4 Hf at 2.48 to 3.15 Å.", "relaxation_energy_eV": {"HSE06": 1.73, "DD-r²SCAN": 1.85, "HISS": 2.02, "r²SCAN": 1.35}, "phonon_energy_meV": {"HSE06": 34, "DD-r²SCAN": 34, "HISS": 34, "r²SCAN": 38}, "Huang_Rhys_factor": {"HSE06": 46.0, "DD-r²SCAN": 49.0, "HISS": 54.0, "r²SCAN": 32.0}}], "electron_capture": {"reaction": "S_O–O_i(+3) + e⁻ → S_O–O_i(+2)", "centre": "attractive", "energy_released_eV": {"HSE06": 4.89, "DD-r²SCAN": 5.31, "HISS": 5.29, "r²SCAN": 4.42}, "barrier_rests_on_an_extended_curve_in": "r²SCAN", "barrier_on_the_curves_eV": {"DD-r²SCAN": "over 2.5", "HISS": "over 2.5"}, "Marcus's_barrier_eV": {"HSE06": 2.13, "DD-r²SCAN": 2.38, "HISS": 2.03, "r²SCAN": 2.39}, "emitted_light_eV": {"HSE06": 3.16, "DD-r²SCAN": 3.46, "HISS": 3.28, "r²SCAN": 3.07}, "its_width_at_0_K_eV": {"HSE06": 0.65, "DD-r²SCAN": 0.66, "HISS": 0.65, "r²SCAN": 0.63}, "absorbed_light_that_frees_the_carrier_eV": {"DD-r²SCAN": 6.48, "HISS": 6.56}, "doubts_on_the_cross_section": "An attractive centre often captures much faster through its hydrogen-like states.", "direct_multiphonon_cross_section_at_300_K_cm²": {"HSE06": "under 1e-24", "DD-r²SCAN": "under 1e-24", "HISS": "under 1e-24", "r²SCAN": "under 1e-24"}, "in_HSE06": {"coupling_eV_per_u½Å": 0.034, "coupling_taken_at": "S_O–O_i(+2)", "Sommerfeld_factor_at_300_K": 31.0}}, "hole_capture": {"reaction": "S_O–O_i(+2) + h⁺ → S_O–O_i(+3)", "centre": "repulsive", "energy_released_eV": {"HSE06": 0.83, "DD-r²SCAN": 1.27, "HISS": 1.28, "r²SCAN": 0.17}, "barrier_on_the_curves_eV": {"HSE06": 0.03, "DD-r²SCAN": 0.0, "HISS": 0.0}, "Marcus's_barrier_eV": {"HSE06": 0.06, "DD-r²SCAN": 0.01, "HISS": 0.02, "r²SCAN": 0.21}, "emitted_light_eV": {"DD-r²SCAN": 0.1}, "absorbed_light_that_frees_the_carrier_eV": {"HSE06": 2.56, "DD-r²SCAN": 3.12, "HISS": 3.3, "r²SCAN": 1.52}, "doubts_on_the_cross_section": "A point charge overstates the repulsion of so heavy or weakly screened a carrier.", "direct_multiphonon_cross_section_at_300_K_cm²": {"HSE06": 1.4e-20, "DD-r²SCAN": 3.7e-20, "HISS": 4.8e-20, "r²SCAN": 1.2e-23}, "its_range_among_the_hybrids_in_decades": 0.5, "in_HSE06": {"coupling_eV_per_u½Å": 0.01, "coupling_taken_at": "S_O–O_i(+3)", "Sommerfeld_factor_at_300_K": 6.9e-06, "coefficient_at_300_K_cm³_per_s": 9e-14, "cross_section_cm²": {"150 K": 3.6e-22, "450 K": 7.4e-20}, "its_activation_energy_near_300_K_eV": 0.12}}, "agreement_between_methods": {"the_level_lies": {"in the gap's lower half": "HSE06, DD-r²SCAN, HISS and r²SCAN"}, "the_lower_barrier_on_the_curves_is": {"the hole's": "HSE06, DD-r²SCAN, HISS and r²SCAN"}, "the_electron's_capture_is": {"inverted": "HSE06, DD-r²SCAN, HISS and r²SCAN"}, "the_hole's_capture_is": {"not inverted": "HSE06 and r²SCAN", "inverted": "DD-r²SCAN and HISS"}, "range_of_λ_among_the_hybrids_as_percent_of_its_mean": 15}, "atoms_in_HSE06": {"orbital_that_takes_the_carrier": "By Löwdin's projections at x = 0.5 and one k-point, which can make like atoms differ, it has 38% on S1 (mostly p), 17% on O3 (mostly p), 8% on O1 (mostly p), 8% on O2 (mostly p) and 5% on O4 (mostly p), and 1% on the half of the atoms that is furthest from the defect.", "bonds_and_near_distances_that_change_most_Å_from_+3_to_+2": ["O3–S1 1.809 → 2.253", "Hf4–O3 2.224 → 2.065", "Hf2–S1 2.633 → 2.479", "Hf5–S1 3.388 → 3.240", "Hf4–S1 3.316 → 3.443", "Hf3–O3 2.279 → 2.178"], "columns": "atom | place at x = 0, in Å from the defect's middle | move to x = 1, in Å | moments at x = 0 and 1, in μB | Bader charges likewise", "nearest_atoms": ["S1 | 0.00 0.00 0.00 | 0.11 -0.13 0.06 | 0.38 0.00 | 1.48 1.09", "O1 | 0.14 -0.71 -1.44 | -0.03 -0.06 -0.05 | 0.08 0.00 | -1.33 -1.31", "O2 | -0.16 -1.48 0.84 | -0.01 -0.05 0.03 | 0.11 0.00 | -1.25 -1.32", "O3 | 0.56 1.60 -0.65 | 0.12 0.29 -0.12 | 0.17 0.00 | -1.20 -1.31", "O4 | 0.17 0.97 1.91 | -0.03 0.04 0.05 | 0.08 0.00 | -1.28 -1.31", "Hf1 | -1.73 -0.04 1.77 | 0.02 0.03 -0.02 | 0.01 0.00 | 2.72 2.71", "Hf2 | 2.14 0.31 -1.50 | -0.10 0.02 0.07 | 0.03 0.00 | 2.72 2.71", "O6 | 2.53 -1.18 -0.03 | 0.04 -0.05 0.00 | 0.03 0.00 | -1.39 -1.39", "Hf4 | -1.19 2.95 -0.95 | 0.08 -0.02 -0.01 | 0.01 0.00 | 2.77 2.77", "Hf5 | 1.50 -2.78 1.22 | 0.03 -0.03 0.00 | 0.01 0.00 | 2.77 2.76"]}, "curves_in_HSE06": {"columns": "x | Q in u½Å | the cell's energy in eV above its own minimum, of S_O–O_i(+3) | of S_O–O_i(+2). Brackets mark a point that the curve leaves out, as one charge's electrons are changing their state there or before it, and a dash one that wasn't obtained.", "points": ["-1.04 | -3.36 | 2.685 | 6.830", "-0.84 | -2.73 | 1.477 | 5.224", "-0.62 | -2.02 | 0.668 | 3.877", "-0.37 | -1.22 | 0.201 | 2.731", "0.00 | 0.00 | 0.000 | 1.451", "0.25 | 0.81 | 0.065 | 0.823", "0.50 | 1.62 | 0.240 | 0.368", "0.75 | 2.43 | 0.500 | 0.092", "1.00 | 3.24 | 0.820 | 0.000", "1.31 | 4.24 | (1.267) | 0.139", "1.64 | 5.32 | (1.790) | 0.595", "1.99 | 6.44 | – | 1.391", "2.36 | 7.65 | – | 2.587"]}, "host_crystal": {"primitive_cell_Å": ["5.1136 0.0000 -0.0068", "0.0000 5.1816 0.0000", "-0.8647 0.0000 5.2237"], "supercell_matrix": [[-1, 2, -1], [1, 2, 1], [2, -1, -1]], "nearest_image_Å": 12.4, "means_over_directions_in_r²SCAN": {"optical_permittivity": 4.55, "static_permittivity": 17.6, "mean_longitudinal_optical_phonon_meV": 83}, "masses_of_one_band_and_valley_in_HSE06": {"electron": {"density_of_states": 1.6, "harmonic_mean": 1.3}, "hole": {"density_of_states": 3.1, "harmonic_mean": 2.7}}}, "notes_on_the_results": {"notes_with_values_in_HSE06_unless_they_name_another_method": ["In S_O–O_i(+3), S has left its site.", "S_O–O_i(+3) is never the lowest charge if another defect of the same atoms counts at +4 and +2 (a negative U), by at least 0.62 eV: +4 and +2 are equal at 1.41 eV from the valence band's edge, though their lowest states and its own aren't all on one kind of site.", "This S_O–O_i(+2) lies 0.03 eV above the lowest that was found at that charge. The level between the two charges' lowest states is at 0.79 eV from the valence band's edge.", "In S_O–O_i(+2), S has left its site."]}, "run_times": ["HSE06 relaxation and search for lower electronic states in our DFT code, 3 runs (145 atoms): 31 to 43 s each on one H100.", "HSE06 in our DFT code: both charges' relaxations, the points of both curves, and the searches for lower electronic states (145 atoms): 228 s on one H100.", "HSE06 relaxation of the perfect supercell, and band edges in the primitive cell, in our DFT code (144 atoms): 19 s on one H200.", "HSE06 electron–phonon couplings with the band edges in our DFT code (145 atoms): 187 s on one H100.", "DD-r²SCAN in our DFT code: both charges' relaxations, the points of both curves, and the searches for lower electronic states (145 atoms): 282 s on one H100.", "DD-r²SCAN relaxation of the perfect supercell, and band edges in the primitive cell, in our DFT code (144 atoms): 17 s on one H200.", "HISS in our DFT code: both charges' relaxations, the points of both curves, and the searches for lower electronic states (145 atoms): 314 s on one H100.", "HISS relaxation of the perfect supercell, and band edges in the primitive cell, in our DFT code (144 atoms): 49 s on one H200.", "r²SCAN in our DFT code: both charges' relaxations, the points of both curves, and the searches for lower electronic states (145 atoms): 1,331 s on 32 vCPUs (AMD EPYC 9755).", "r²SCAN relaxation of the perfect supercell, and band edges in the primitive cell, in our DFT code (144 atoms): 20 s on 32 vCPUs (AMD EPYC)."]}